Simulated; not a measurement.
{"formula": "Sr2Ir3InSn4", "space_group": "P-4m2", "property": "optical response and colour of a metal", "method": {"name": "r²SCAN", "program": "dft", "known_error": "In our tests on 21 metals, its reflectance near 633 nm missed the measured one by 4 percentage points in the median, but by 19 to 28 in copper, TiN and AuAl₂, and in an earlier test by 38 in VN."}, "notes": ["The spectrum is that of independent particles, without local fields or spin–orbit coupling. The free electrons' damping isn't calculated, but taken as 0.1 eV. The transitions between bands are smeared by 0.1 eV, and their lifetimes, which would smooth peaks and dips, are left out.", "A reflectance is a flat surface's at normal incidence, and the colour is that of its mirror reflection in daylight. They and ε are means over polarisations. The film is free-standing and has that mean ε, and the sunlight is AM1.5G. The sphere is far smaller than the wavelength, and a value for a range is a mean over photon energy.", "The lowest plasmon is taken as the first energy at which ε₁ rises through zero with an ε₂ under 2, or under 5 if that zero is sharp. The strongest peak of energy loss can lie far higher. Over 8 eV ε₁ often grazes zero, so the plasmon can be many eV wide, and another zero could have counted. Its energy hasn't been tested against measurement."], "values": {"unscreened_plasma_energy_of_free_electrons_eV": 4.17, "least_unscreened_plasma_energy_over_polarisations_eV": 2.7, "polarisation_of_plasmon_and_onset": "across c", "lowest_plasmon_eV": 13.3, "interband_onset_eV": null, "reflectance_percent": {"450 nm": 40, "550 nm": 55, "633 nm": 52, "650 nm": 51}, "permittivity_at_633_nm": {"ε1": -1.9, "ε2": 15}, "interband_ε2": {"0.5 eV": 66, "0.75 eV": 40, "1 eV": 29, "1.25 eV": 21, "1.5 eV": 17, "2 eV": 15, "3 eV": 7.8, "5 eV": 7.0}, "plasmonic_quality_−ε1/ε2_at_633_nm": 0.13, "colour_CIELAB": {"L*": 78, "a*": -6, "b*": 12, "C*": 14}, "sunlight_absorbed_by_an_opaque_piece_percent": 41, "daylight_through_a_10_nm_film_percent": 33, "width_of_hyperbolic_range_eV": 0.0, "absorption_of_a_small_sphere_in_water_um2_per_um3": {"400 to 700 nm": 25, "700 to 1350 nm": 7.0}, "mean_interband_ε2_from_800_to_2500_nm": 32}, "structure": {"cell": {"a": 4.542, "c": 11.366}, "sites": [["Sr", "2g", 0, 0.5, 0.258], ["Ir", "1a", 0, 0, 0], ["Ir", "2g", 0, 0.5, 0.6229], ["In", "1b", 0.5, 0.5, 0], ["Sn", "1c", 0.5, 0.5, 0.5], ["Sn", "1d", 0, 0, 0.5], ["Sn", "2g", 0, 0.5, 0.8536]], "relaxed_in": "r²SCAN", "starting_structure": "a calculated one from the Alexandria database"}, "ground_state": {"method": "r²SCAN", "program": "dft", "energy_above_hull_meV_per_atom": 95, "magnetic_order": "none"}, "notes_on_the_results": {"notes": ["The free electrons' plasma energy is 4.17 eV (4.7 across c and 2.7 along c). The plasmon is given for light polarised across c, where the crystal conducts best. That polarisation's ε₁ first rises through zero at 2.99 eV, but with an ε₂ of 6.9 that is too damped to count as a plasmon. The lowest zero that is sharp, or has little loss, is the plasmon at 13.30 eV.", "For light polarised across c, the ε₂ of the transitions between bands is already over 1 at 0.3 eV, the lowest energy that is looked at, so no onset is given. A clear window, in which it stays under 1 just above the plasmon, is looked for only where the plasmon lies under 5 eV.", "The absorption of a small sphere of it in water has no strong, clear peak between 0.5 and 5 eV, but rises to 55 μm² per μm³ by 5 eV. The sphere's plasmon needs ε₁ near −3.5 and a small ε₂.", "From 4.29 eV to 5.64 eV, ε₁ is negative for one polarisation and positive for another, and that is the widest of several such stretches. But to count as hyperbolic it has to be larger in size than ε₂ in both, and no such range is 0.05 eV wide. Within that stretch it comes nearest at 4.56 eV, where ε is 2.0 + 6.4i across c and −1.4 + 8.0i along c."]}, "run_times": {"this_property": ["r²SCAN single point with independent-particle optics (10 atoms, 256 k-points, 128-point k-mesh for the optics, 165 bands, k·p interpolation between the k-points): 4.5 min on 4 vCPUs (Intel Xeon)."]}}